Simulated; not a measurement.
{"formula": "K3Hg2Cl7", "space_group": "I4/mmm", "property": "Bader charges", "method": {"name": "r²SCAN+rVV10, with Bader's analysis of the density", "program": "our DFT code", "known_error": "In our tests on over 100 crystals, our DFT code's and VASP's mean charges of an element differed by 0.01 e in the median, and by about 0.3 e at most, in perchlorates, where our DFT code's match a calculation with all the electrons."}, "notes": ["Sites are numbered by element in the order of the structure's list, and are given only where an element's atoms differ by 0.05 e or more.", "A Bader charge is not an oxidation state: in a salt it's usually smaller, and in an alloy it also counts how the atoms share the space.", "Our own script averages the atoms' charges, and gives any maximum of the density on a bond between two like atoms of a non-metal or metalloid to those atoms.", "The values leave out spin–orbit coupling."], "caution": "The crystal's structure or ground state is in some doubt; see the notes after the results.", "values": {"mean_charges_e": {"K": 0.89, "Hg": 0.94, "Cl": -0.65}, "charges_of_unlike_sites_e": {"Cl1": -0.62, "Cl2": -0.68, "Cl3": -0.65}, "mean_basin_volumes_Å3": {"K": 23.7, "Hg": 18.7, "Cl": 33.4}}, "structure": {"cell": {"a": 5.266, "c": 25.383}, "sites": [["K", "2a", 0, 0, 0], ["K", "4e", 0, 0, 0.1755], ["Hg", "4e", 0, 0, 0.3957], ["Cl", "2b", 0, 0, 0.5], ["Cl", "4e", 0, 0, 0.2955], ["Cl", "8g", 0, 0.5, 0.0963]], "relaxed_in": "r²SCAN+rVV10", "starting_structure": "a calculated one from the Alexandria database"}, "ground_state": {"method": "r²SCAN+rVV10", "program": "our DFT code", "energy_above_hull_meV_per_atom": 62, "magnetic_order": "none"}, "notes_on_the_results": {"notes": ["The basins leave out 3% of the cell, where the density is under 0.001 electrons per bohr³.", "The remaining notes are on the crystal's structure and ground state.", "At its size, the gap in r²SCAN+rVV10 is typically 20 to 40% too narrow, by our tests, and can be under half the real one."]}, "run_times": {"this_property": ["Our DFT code, r²SCAN+rVV10 single point with Bader charges (12 atoms, 100 k-points): 32 s on 4 vCPUs (Intel Xeon)."]}}